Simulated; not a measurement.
{"formula": "Tl3TbBi2Te6", "space_group": "C2/m", "property": "band gap", "method": {"name": "HSE06, without phonons or spin–orbit coupling", "program": "our DFT code", "known_error": "We have no test on a narrow gap among heavy atoms with 4f electrons in the core, and in our tests on 56 compounds of Tl, Pb or Bi, HSE06 without spin–orbit coupling missed the measured gap by 0.5 eV on average, and was usually too wide."}, "notes": ["Spin–orbit coupling, which is left out, may narrow or close this gap.", "In our tests on 266 insulators with bismuth, it took 0.45 eV off the gap in the median, and up to 1.7.", "Real 4f levels can lie within the gap, and absorb light below it.", "The gap with spin–orbit coupling isn't calculated, since our PAW files with 4f electrons in the core are only scalar-relativistic.", "Coordinates of k are in the reciprocal axes of the conventional cell.", "The remaining notes are on the crystal's structure and ground state.", "Tb is calculated as trivalent, with its 4f electrons held in the core, so their moment and levels are left out. Its PAW file is pslibrary's, regenerated with an added f projector that was set by agreement with VASP."], "caution": "The crystal's structure or ground state is in some doubt; see the notes after the results.", "structure": {"cell": {"a": 7.786, "b": 13.485, "c": 8.337, "beta": 108.13}, "sites": [["Tl", "2a", 0, 0, 0], ["Tl", "4g", 0, 0.3332, 0], ["Tb", "2d", 0, 0.5, 0.5], ["Bi", "4h", 0, 0.1664, 0.5], ["Te", "4i", 0.2442, 0, 0.7206], ["Te", "8j", 0.2387, 0.3353, 0.7219]], "relaxed_in": "r²SCAN+rVV10", "starting_structure": "a calculated one from the Alexandria database"}, "values": {"band_gap_eV": 1.05, "gap_type": "indirect", "valence_top_at": "zone-boundary point k = (0, 0, 0.5)", "conduction_bottom_at": "zone-boundary point k = (0, 1, 0)", "least_direct_gap_eV": 1.41, "least_direct_gap_at": "zone-boundary point k = (0, 1, 0)", "band_gap_with_spin_orbit_eV": null}, "ground_state": {"method": "r²SCAN+rVV10", "program": "our DFT code", "energy_above_hull_meV_per_atom": 7, "band_gap_eV": 0.87, "magnetic_order_without_4f_moments": "none"}, "notes_on_the_results": {"notes": ["The remaining notes are on the crystal's structure and ground state.", "A further run in VASP shows that spin–orbit coupling may open, close or invert a gap in the ground state."]}, "run_times": {"this_property": ["Our DFT code, HSE06 single point with band energies (12 atoms, 36 k-points, bands at 5 k-points): 3.1 min on 32 vCPUs (Intel Xeon)."]}}